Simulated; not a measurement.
{"formula": "K(HF)(H2PO4)", "space_group": "P2_1/c", "property": "Seebeck coefficient against doping and temperature", "of": {"carriers": "electrons"}, "method": {"name": "Boltzmann equation at a constant relaxation time, on r²SCAN's bands with spin–orbit coupling", "program": "The DFT code and BoltzTraP2 26.3.1", "known_error": "In our only tests with gaps over 1 eV in r²SCAN, on three oxides and TiCoSb, whose gaps reach 2.2 eV, it fell short of all 14 measured coefficients, typically by a third. Our checks add no k-points between the lines that a note describes, so a value can occasionally be off by several times what they show, above all where many bands cross near an edge, as in a supercell."}, "notes": ["Each mass is that of one parabolic band with as many electrons and the same conductivity or Seebeck coefficient.", "The values without an axis are for grains of all orientations side by side. In so low a symmetry the axes are the conductivity's principal ones, which are found anew at each doping and temperature.", "While one sign of carrier conducts, the coefficient depends on how the relaxation time changes with energy, and not on its length. The second set of values has scattering in proportion to the density of states, which in doped crystals missed measurements by more, nearly always falling short, and sometimes had the wrong sign.", "The highest power factor is sought among the dopings of 10¹⁷ to 10²¹ per cm³ that give the coefficient the carriers' own sign, and leave the Fermi level within 0.5 eV of the gap.", "Doping only moves the Fermi level in the static crystal's bands, which is crude at 10²¹ per cm³. Phonon drag and polarons are left out, and whether the crystal can be so doped or so heated isn't calculated.", "The remaining notes are on the crystal's structure and ground state.", "The gap in r²SCAN is typically 20 to 30% too narrow, by our tests."], "structure": {"cell": {"a": 6.418, "b": 7.573, "c": 9.455, "beta": 101.02}, "sites": [["K", "4e", 0.1519, 0.2263, 0.0474], ["H", "4e", 0.1066, 0.5218, 0.2365], ["H", "4e", 0.3721, 0.6724, 0.4647], ["H", "4e", 0.398, -0.0154, 0.3394], ["P", "4e", 0.3844, 0.7056, 0.1709], ["O", "4e", 0.2009, 0.578, 0.1294], ["O", "4e", 0.3601, 0.6326, 0.564], ["O", "4e", 0.4012, 0.1173, 0.3507], ["O", "4e", 0.4085, 0.7207, 0.8218], ["F", "4e", 0.0351, 0.0286, 0.8164]], "relaxed_in": "r²SCAN", "starting_structure": "a measured one from the Crystallography Open Database"}, "values": {"net_doping_per_cm3": [1e+18, 1e+19, 1e+20, 1e+21], "seebeck_coefficient_microvolt_per_K": {"300 K": [-412, -220, -72, null], "600 K": [-502, -306, -130, null], "900 K": [-555, -358, -172, null]}, "seebeck_coefficient_with_scattering_by_density_of_states_microvolt_per_K": {"300 K": [-368, -180, -48, null], "600 K": [-456, -261, -94, null], "900 K": [-507, -311, -132, null]}, "seebeck_coefficient_by_axis_microvolt_per_K": {"best conducting": {"300 K": [-412, null, -72, null], "600 K": [-502, -306, -130, null], "900 K": [-554, -358, -172, null]}, "second": {"300 K": [-412, -220, -72, null], "600 K": [-502, -306, -130, null], "900 K": [-556, -359, -174, null]}, "third": {"300 K": [-412, -220, -72, null], "600 K": [-502, -306, -130, null], "900 K": [-554, -357, -172, null]}}, "conductivity_over_relaxation_time_1e18_per_ohm_m_s": {"300 K": [0.053, 0.52, 5.1, null], "600 K": [0.052, 0.52, 5.1, null], "900 K": [0.051, 0.51, 5.0, null]}, "conductivity_over_relaxation_time_by_axis_1e18_per_ohm_m_s": {"best conducting": {"300 K": [0.055, null, 5.3, null], "600 K": [0.054, 0.54, 5.3, null], "900 K": [0.053, 0.53, 5.2, null]}, "second": {"300 K": [0.053, 0.53, 5.2, null], "600 K": [0.052, 0.52, 5.1, null], "900 K": [0.051, 0.51, 5.0, null]}, "third": {"300 K": [0.05, 0.5, 4.9, null], "600 K": [0.049, 0.49, 4.8, null], "900 K": [0.048, 0.48, 4.7, null]}}, "fermi_level_above_the_conduction_band_bottom_eV": {"300 K": [-0.06, 0.01, 0.14, null], "600 K": [-0.17, -0.05, 0.13, null], "900 K": [-0.31, -0.12, 0.1, null]}, "conductivity_mass_in_electron_masses": {"300 K": [0.54, 0.54, 0.55, null], "600 K": [0.55, 0.55, 0.56, null], "900 K": [0.56, 0.56, 0.56, null]}, "seebeck_mass_in_electron_masses": {"300 K": [0.53, 0.53, 0.53, null], "600 K": [0.53, 0.53, 0.54, null], "900 K": [0.54, 0.54, 0.54, null]}, "highest_power_factor_over_relaxation_time_1e10_W_per_m_K2_s": {"300 K": 3.0, "600 K": 8.5, "900 K": 15}, "doping_at_that_power_factor_per_cm3": {"300 K": 3e+19, "600 K": 9e+19, "900 K": 2e+20}, "seebeck_coefficient_at_that_power_factor_microvolt_per_K": {"300 K": -133, "600 K": -135, "900 K": -130}, "gap_of_these_bands_eV": 6.62}, "ground_state": {"method": "r²SCAN", "program": "dft", "energy_above_hull_meV_per_atom": 0, "magnetic_order": "none"}, "notes_on_the_results": {"notes": ["The bands have a gap of 6.62 eV, against a gap of 6.62 eV without spin–orbit coupling.", "Within 0.3 eV of their bottom, the conduction bands have minima at Γ (one valley).", "The sums count the calculated bands' states within 1.2 eV of the band edges, with BoltzTraP2's limit on the Fermi function's argument (fd._FD_XMAX) set to 60. For the second set, our script finds the mean squared velocity at each energy in bins of 0.005 meV, on up to eight randomly shifted k-meshes.", "BoltzTraP2 interpolated the bands from 330 k-points that symmetry leaves distinct, and misses further points near the edges by about 1 meV. The crystal's lattice planes lie up to 9.3 Å apart, so each k-point near a band edge was put on a line of 12 across the zone, at right angles to those planes. As a check, the sums were repeated with lines of half as many, and with a Fourier series that is smoother from one line to the next, each time with other random shifts. That changes the given tables of Seebeck coefficients and conductivities by 5% or less, with a coefficient's size taken as at least 86 μV/K and at most 500. Any that it changes by over 5%, or doesn't give, is null, as is an axis's coefficient wherever its conductivity is. So is any mass or power factor that rests on one, or itself changes by over 10%, or whose best doping isn't settled.", "A Seebeck coefficient is also null where the Fermi level would lie over 0.5 eV beyond the gap, which wasn't calculated."]}, "run_times": {"this_property": ["r²SCAN+SOC single point with band energies, 3 runs (40 atoms, 24 k-points): from 31 s (bands at 32 k-points) to 2.3 min (bands at 74 k-points) on 16 vCPUs (Intel Xeon), summing to 3.9 min.", "r²SCAN+SOC single point with band energies, 2 runs (40 atoms, 24 k-points, bands at 113 k-points): 4.1 min each on 16 vCPUs (Intel Xeon).", "BoltzTraP2, band interpolation and Boltzmann transport, 3 runs (40 atoms, 14 bands): from 16 s (330 irreducible k-points) to 20 s (234 irreducible k-points) on 4 vCPUs (AMD EPYC), summing to 56 s.", "BoltzTraP2, band interpolation and search for valleys (40 atoms, 14 bands, 110 irreducible k-points): 2 s on 4 vCPUs (AMD EPYC).", "Together these used 3.3 vCPU-hours."]}}